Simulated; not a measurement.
{"formula": "BiTaW2O10", "space_group": "Amm2", "property": "Bader charges", "method": {"name": "r²SCAN, with Bader's analysis of the density", "program": "our DFT code", "known_error": "In our tests on over 100 crystals, our DFT code's and VASP's mean charges of an element differed by 0.01 e in the median, and by about 0.3 e at most, in perchlorates, where our DFT code's match a calculation with all the electrons."}, "notes": ["Sites are numbered by element in the order of the structure's list, and are given only where an element's atoms differ by 0.05 e or more.", "A Bader charge is not an oxidation state: in a salt it's usually smaller, and in an alloy it also counts how the atoms share the space.", "Our own script averages the atoms' charges, and gives any maximum of the density on a bond between two like atoms of a non-metal or metalloid to those atoms.", "The values leave out spin–orbit coupling.", "The remaining notes are on the crystal's structure and ground state.", "The gap in r²SCAN is typically 20 to 30% too narrow, by our tests."], "values": {"mean_charges_e": {"Bi": 1.97, "Ta": 3.08, "W": 3.17, "O": -1.14}, "charges_of_unlike_sites_e": {"O1": -1.19, "O2": -1.17, "O3": -1.16, "O4": -1.15, "O5": -1.08, "O6": -1.11}, "mean_basin_volumes_Å3": {"Bi": 20.0, "Ta": 9.1, "W": 9.0, "O": 14.2}}, "structure": {"cell": {"a": 3.77, "b": 12.885, "c": 7.786}, "sites": [["Bi", "2a", 0, 0, 0], ["Ta", "2a", 0, 0, 0.4768], ["W", "4d", 0, 0.2454, 0.7435], ["O", "2b", 0.5, 0, 0.4343], ["O", "2b", 0.5, 0, 0.8745], ["O", "4d", 0, 0.1128, 0.2775], ["O", "4d", 0, 0.1126, 0.636], ["O", "4d", 0, 0.2017, 0.9607], ["O", "4e", 0.5, 0.2521, 0.2127]], "relaxed_in": "r²SCAN", "starting_structure": "a calculated one from the Alexandria database"}, "ground_state": {"method": "r²SCAN", "program": "our DFT code", "energy_above_hull_meV_per_atom": 101, "magnetic_order": "none"}, "run_times": {"this_property": ["Our DFT code, r²SCAN single point with Bader charges (14 atoms, 224 k-points): 36 s on 4 vCPUs (AMD EPYC)."]}}